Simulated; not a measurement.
{"formula": "Ca5Bi3", "space_group": "P6_3/mcm", "property": "electric field gradients and quadrupole couplings", "method": {"name": "r²SCAN+rVV10", "program": "dft", "known_error": "In our tests on 74 crystals, none a known magnet or with a U, 83 quadrupole couplings lay typically 10% from the measured ones, but small ones can be far off, and in four salts with nearly degenerate d orbitals Fe's Mössbauer splittings were mostly 1.6 to 3 times too large."}, "notes": ["The gradients are for atoms at rest. Vzz is the tensor's principal value of largest size. A coupling is the size of eQVzz/h, for the isotope's tabulated quadrupole moment Q (Stone, IAEA, INDC(NDS)-0833, 2021, and for Bi arXiv:2503.19488). A site's number counts its element's sites in the structure's order. The gradients are calculated with harder PAW data than usual, which can change the gradients at elements other than Bi by about a tenth.", "Spin–orbit coupling is left out, which can move the gradients at and beside Bi. In our tests it moved some heavy elements' by next to nothing, and Bi's in Bi₂Se₃ by over half.", "The gradients are those of the magnetic state, whose order, uneven filling of the orbitals or slight distortion can give a site a gradient or an asymmetry that the structure's symmetry forbids. Where it makes a site's atoms differ, the largest is given. An NQR line leaves out the hyperfine field of that order, which would split it.", "The remaining notes are on the crystal's structure and ground state.", "r²SCAN+rVV10 can give a metal moments that are too large, or that the real one lacks, and can choose the wrong order."], "caution": "Some of these results are doubtful; see the notes after them.", "values": {"sites": {"Ca1": {"Vzz_1e21_V_per_m2": 0.33, "asymmetry": 0.0, "isotope": "43Ca", "quadrupole_coupling_size_MHz": 0.327, "highest_NQR_line_MHz": 0.07}, "Ca2": {"Vzz_1e21_V_per_m2": -2.2, "asymmetry": 0.55, "isotope": "43Ca", "quadrupole_coupling_size_MHz": 2.17, "highest_NQR_line_MHz": 0.45}, "Bi": {"Vzz_1e21_V_per_m2": 12.7, "asymmetry": 0.64, "Vzz_axis": "along c", "isotope": "209Bi", "quadrupole_coupling_size_MHz": 129, "highest_NQR_line_MHz": 20.8}}}, "structure": {"cell": {"a": 9.161, "c": 7.05}, "sites": [["Ca", "4d", "1/3", "2/3", 0], ["Ca", "6g", 0.2498, 0, 0.25], ["Bi", "6g", 0.6105, 0, 0.25]], "relaxed_in": "r²SCAN+rVV10", "starting_structure": "a calculated one from the Materials Cloud three-dimensional crystals database, as copied in the data set Massive Atomic Diversity"}, "ground_state": {"method": "r²SCAN+rVV10", "program": "dft", "energy_above_hull_meV_per_atom": 11, "magnetic_order": "ferromagnetic"}, "notes_on_the_results": {"notes": ["By Löwdin's projections, Bi's p orbital along the axis of Vzz holds 1.38 electrons, and the two across it 1.41 each on average. These counts move charge from anions to cations, so they compare only between sites with like neighbours, and to about 0.03 electron. In our tests an imbalance of under 0.2 electron followed the gradient poorly.", "At Ca1 and Ca2, a coarser mesh of k-points may change the gradient by up to a quarter, or by 0.04 × 10²¹ V/m² where it is small.", "The remaining notes are on the crystal's structure and ground state.", "The crystal lies 11 meV per atom above another structure of this formula, one from the Materials Project in space group Pnma."]}, "run_times": {"this_property": ["r²SCAN+rVV10 single point with electric field gradients, 2 runs (16 atoms, spin-polarised, 800 eV cutoff): 2.0 min (252 k-points) and 2.7 min (441 k-points) on 16 vCPUs (AMD EPYC).", "r²SCAN+rVV10 single point (16 atoms, 252 k-points, spin-polarised): 53 s on 16 vCPUs (AMD EPYC).", "Together these used 88 vCPU-minutes."]}}